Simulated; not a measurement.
{"formula": "TlAgTiBr6", "space_group": "P312", "property": "effective masses", "method": {"name": "r²SCAN+rVV10 without spin–orbit coupling or phonons, as the bare bands' conductivity masses, averaged over each edge's carriers at 300 K", "program": "The DFT code and BoltzTraP2 26.3.1"}, "notes": ["A carrier's mass is the harmonic mean over directions.", "The distance to the next band is the least at one k-point, among the states within 0.1 eV of the edge.", "Spin–orbit coupling on its heavy atoms can change the masses markedly.", "Coordinates of k are in the reciprocal axes of the conventional cell.", "The remaining notes are on the crystal's structure and ground state.", "r²SCAN+rVV10 puts Cu's and Ag's filled d levels too high, so such a compound's gap is typically 1 to 2 eV too narrow, and can close."], "caution": "Some of these results are doubtful; see the notes after them.", "structure": {"cell": {"a": 7.078, "c": 6.567}, "sites": [["Tl", "1a", 0, 0, 0], ["Ag", "1d", "1/3", "2/3", 0.5], ["Ti", "1f", "2/3", "1/3", 0.5], ["Br", "6l", 0.3917, 0.0329, 0.725]], "relaxed_in": "r²SCAN+rVV10", "starting_structure": "a calculated one from the Alexandria database"}, "values": {"electron_mass_mₑ": 2.7, "electron_masses_by_direction_mₑ": {"in the ab plane": 2.7, "along c": 2.5}, "electron_density_of_states_mass_mₑ": 5.1, "effective_density_of_conduction_states_at_300_K_per_cm3": 2.9e+20, "conduction_bottom_at": "L", "distance_to_the_next_conduction_band_eV": 0.05, "hole_mass_mₑ": 1.1, "hole_masses_by_direction_mₑ": {"in the ab plane": 1.1, "along c": 1.1}, "hole_density_of_states_mass_mₑ": 1.6, "effective_density_of_valence_states_at_300_K_per_cm3": 5.3e+19, "valence_top_at": "near k = (0.66, −0.32, 0.06)", "distance_to_the_next_valence_band_eV": 0.34}, "ground_state": {"method": "r²SCAN+rVV10", "program": "dft", "energy_above_hull_meV_per_atom": 66, "magnetic_order": "none"}, "notes_on_the_results": {"notes": ["The gap of these bands, 0.82 eV, is well under HSE06's with spin–orbit coupling, 1.55, so their edges may be other states than the real ones, or have other shapes."], "on_the_method": {"known_error": "These bands' gap is far from HSE06's, which our tests don't cover, and a light band's mass can then be off by a factor of two or more."}}, "run_times": {"this_property": ["r²SCAN+rVV10 single point with band energies, 2 runs (9 atoms, 96 k-points): 9 s (bands at 1 k-point) and 19 s (bands at 37 k-points) on 4 vCPUs (Intel Xeon).", "r²SCAN+rVV10 single point with band energies, 4 runs (9 atoms, 96 k-points): from 9 s (bands at 47 k-points) to 33 s (bands at 320 k-points) on 16 vCPUs (Intel Xeon), summing to 86 s.", "BoltzTraP2, band interpolation and Boltzmann transport (9 atoms, 6 bands, 258 irreducible k-points): 6 s on 4 vCPUs (AMD EPYC).", "Together these used 25 vCPU-minutes."]}}